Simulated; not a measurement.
{"formula": "Bi3Te2Se2", "space_group": "C2/m", "property": "electric field gradients and quadrupole couplings", "method": {"name": "r²SCAN+rVV10", "program": "dft", "known_error": "In our tests on 74 crystals, 83 quadrupole couplings of various elements lay typically 10% from the measured ones, and within 25% four times in five, though small ones can be far off."}, "notes": ["The gradients are for atoms at rest. Vzz is the tensor's principal value of largest size. A coupling is the size of eQVzz/h, for the isotope's tabulated quadrupole moment Q (Stone, IAEA, INDC(NDS)-0833, 2021, and for Bi arXiv:2503.19488). A site's number counts its element's sites in the structure's order. The gradients are calculated with harder PAW data than usual, which can change the gradients at elements other than Bi by about a tenth.", "Spin–orbit coupling is left out, which can move the gradients at and beside Bi and Te. In our tests it moved some heavy elements' by next to nothing, and Bi's in Bi₂Se₃ by over half."], "caution": "Some of these results are doubtful; see the notes after them.", "structure": {"cell": {"a": 14.271, "b": 4.34, "c": 7.443, "beta": 94.35}, "sites": [["Bi", "2a", 0, 0, 0], ["Bi", "4i", 0.2582, 0, 0.7509], ["Te", "4i", 0.1172, 0, 0.3861], ["Se", "4i", 0.3719, 0, 0.0961]], "relaxed_in": "r²SCAN+rVV10", "starting_structure": "a calculated one from the Alexandria database"}, "values": {"sites": {"Bi1": {"Vzz_1e21_V_per_m2": -42.8, "asymmetry": 0.52, "Vzz_axis": "at 84° to its shortest bond (to Se)", "isotope": "209Bi", "quadrupole_coupling_size_MHz": 437, "highest_NQR_line_MHz": 71.2}, "Bi2": {"Vzz_1e21_V_per_m2": 5.69, "asymmetry": 0.12, "Vzz_axis": "along b", "isotope": "209Bi", "quadrupole_coupling_size_MHz": 58.1, "highest_NQR_line_MHz": 9.66}, "Te": {"Vzz_1e21_V_per_m2": -5.47, "asymmetry": 0.54}, "Se": {"Vzz_1e21_V_per_m2": -4.81, "asymmetry": 0.35}}}, "ground_state": {"method": "r²SCAN+rVV10", "program": "dft", "energy_above_hull_meV_per_atom": 78, "magnetic_order": "none"}, "notes_on_the_results": {"notes": ["At Bi1, a coarser mesh of k-points changes the gradient by 5%.", "At Bi2, a coarser mesh of k-points changes the gradient by 14%.", "By Löwdin's projections, Bi1's p orbital along the axis of Vzz holds 0.98 electrons, and the two across it 0.79 each on average; Bi2's p orbital along the axis of Vzz holds 0.84 electrons, and the two across it 0.86 each on average. These counts move charge from anions to cations, so they compare only between sites with like neighbours, and to about 0.03 electron. In our tests an imbalance of under 0.2 electron followed the gradient poorly.", "At Te and Se, a coarser mesh of k-points may change the gradient by up to a quarter, or by 0.04 × 10²¹ V/m² where it is small."]}, "run_times": {"this_property": ["r²SCAN+rVV10 single point with electric field gradients, 2 runs (7 atoms, 800 eV cutoff): 52 s (900 k-points) and 96 s (1,920 k-points) on 16 vCPUs (AMD EPYC).", "r²SCAN+rVV10 single point (7 atoms, 432 k-points): 20 s on 16 vCPUs (AMD EPYC).", "Together these used 45 vCPU-minutes."]}}